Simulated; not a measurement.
{"formula": "CsRbCu2ZrSe4", "space_group": "P2", "property": "electric field gradients and quadrupole couplings", "method": {"name": "r²SCAN+rVV10", "program": "dft", "known_error": "In our tests on 74 crystals, 83 quadrupole couplings of various elements lay typically 10% from the measured ones, and within 25% four times in five, though small ones can be far off."}, "notes": ["The gradients are for atoms at rest. Vzz is the tensor's principal value of largest size. A coupling is the size of eQVzz/h, for the isotope's tabulated quadrupole moment Q (Stone, IAEA, INDC(NDS)-0833, 2021). A site's number counts its element's sites in the structure's order.", "The remaining notes are on the crystal's structure and ground state.", "r²SCAN+rVV10 puts Cu's and Ag's filled d levels too high, so such a compound's gap is typically 0.6 to 1.1 eV too narrow, and can close."], "structure": {"cell": {"a": 5.895, "b": 5.897, "c": 7.626, "beta": 112.33}, "sites": [["Cs", "1a", 0, 0, 0], ["Rb", "1c", 0.5, 0.4851, 0], ["Cu", "1b", 0, 0.7427, 0.5], ["Cu", "1d", 0.5, 0.2419, 0.5], ["Zr", "1d", 0.5, 0.7412, 0.5], ["Se", "2e", 0.1492, 0.4881, 0.3048], ["Se", "2e", 0.3427, 0.995, 0.6958]], "relaxed_in": "r²SCAN+rVV10", "starting_structure": "a calculated one from the Open Quantum Materials Database"}, "values": {"sites": {"Cs": {"Vzz_1e21_V_per_m2": -4.13, "asymmetry": 0.01, "isotope": "133Cs", "quadrupole_coupling_size_MHz": 0.343, "highest_NQR_line_MHz": 0.073}, "Rb": {"Vzz_1e21_V_per_m2": -2.11, "asymmetry": 0.07, "isotope": "87Rb", "quadrupole_coupling_size_MHz": 6.82, "highest_NQR_line_MHz": 3.41}, "Cu1": {"Vzz_1e21_V_per_m2": 1.34, "asymmetry": 0.09, "Vzz_axis": "at 54° to its shortest bond (to Se)", "isotope": "63Cu", "quadrupole_coupling_size_MHz": 7.15, "highest_NQR_line_MHz": 3.58}, "Cu2": {"Vzz_1e21_V_per_m2": 1.37, "asymmetry": 0.1, "Vzz_axis": "at 56° to its shortest bond (to Se)", "isotope": "63Cu", "quadrupole_coupling_size_MHz": 7.26, "highest_NQR_line_MHz": 3.64}, "Zr": {"Vzz_1e21_V_per_m2": 4.44, "asymmetry": 0.02, "isotope": "91Zr", "quadrupole_coupling_size_MHz": 18.9, "highest_NQR_line_MHz": 5.67}, "Se1": {"Vzz_1e21_V_per_m2": 12.4, "asymmetry": 0.66}, "Se2": {"Vzz_1e21_V_per_m2": 12.2, "asymmetry": 0.68}}}, "ground_state": {"method": "r²SCAN+rVV10", "program": "dft", "energy_above_hull_meV_per_atom": 21, "magnetic_order": "none"}, "notes_on_the_results": {"notes": ["By Löwdin's projections, Cu1's d orbitals hold 9.79 electrons, and dxy + dx²−y² − (dxz + dyz)/2 − dz² is −0.02, with z along the axis of Vzz; Cu2's d orbitals hold 9.79 electrons, and dxy + dx²−y² − (dxz + dyz)/2 − dz² is −0.02, with z along the axis of Vzz. These counts move charge from anions to cations, so they compare only between sites with like neighbours, and to about 0.03 electron. A positive imbalance makes Vzz more positive, but uneven p orbitals, which aren't counted, often outweigh it."]}, "run_times": {"this_property": ["r²SCAN+rVV10 single point with electric field gradients (9 atoms, 160 k-points): 32 s on 4 vCPUs (AMD EPYC).", "r²SCAN+rVV10 single point (9 atoms, 160 k-points): 40 s on 4 vCPUs (AMD EPYC).", "Together these used 4.8 vCPU-minutes."]}}